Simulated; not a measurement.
{"formula": "La2MgWO6", "space_group": "P-1", "property": "altermagnetism and spin splitting", "method": {"name": "r²SCAN+U (U = 3 eV on W)", "program": "dft", "known_error": "Its classing of a given order agreed with a second analysis for all 137 antiferromagnets in our tests, so it is as sure as the calculated order and structure."}, "notes": ["The values leave out spin–orbit coupling.", "The remaining notes are on the crystal's structure and ground state.", "The gap in r²SCAN+U may be too narrow, but a U on Mo or W can also open a gap in a crystal that is really a metal.", "The magnetic orders were compared without spin–orbit coupling, which is strong on W, and can change which is lowest.", "r²SCAN+U can choose the wrong magnetic order, or give one to a crystal that really has none."], "caution": "The crystal's structure or ground state is in some doubt; see the notes after the results.", "values": {"is_altermagnet": false, "largest_spin_moment_within_a_sphere_μB": 0.89}, "structure": {"cell": {"a": 5.553, "b": 5.602, "c": 5.624, "alpha": 61.64, "beta": 61.52, "gamma": 60.45}, "sites": [["La", "2i", 0.2486, 0.2612, 0.237], ["Mg", "1a", 0, 0, 0], ["W", "1h", 0.5, 0.5, 0.5], ["O", "2i", 0.19, 0.3081, 0.8019], ["O", "2i", 0.2507, 0.8393, 0.6523], ["O", "2i", 0.3184, 0.7055, 0.1858]], "relaxed_in": "r²SCAN+U (U = 3 eV on W)", "starting_structure": "a calculated one from the Alexandria database"}, "ground_state": {"method": "r²SCAN+U", "program": "dft", "energy_above_hull_meV_per_atom": 40, "magnetic_order": "antiferromagnetic"}, "notes_on_the_results": {"notes": ["In the calculated order, spins are opposed in all of the W–W pairs at 5.55 Å and in 1/3 at 5.61 Å. The real crystal's pattern can be another.", "It isn't an altermagnet, since a translation takes one spin's atoms to the other's, which makes the two spins' bands the same at every k-point. None of the orders that were searched is one.", "The remaining notes are on the crystal's structure and ground state.", "The lowest calculated mixture of competing phases rests on the fitted energy of W, with which that metal's compounds are usually off by 0.1 eV for each of its atoms, and seldom by over 0.3. Alloys and other metal-rich compounds of W are left out in r²SCAN+U, and one of them might lower the mixture."]}}